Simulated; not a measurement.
{"formula": "CsKCuCl4", "space_group": "P2_1/m", "property": "band gap", "method": {"name": "HSE06, without phonons or spin–orbit coupling", "program": "dft", "known_error": "In our tests on 44 magnetic insulators of 3d metals, HSE06 missed the measured gap, mostly an edge of absorption, by 0.7 eV on average, and was usually too wide."}, "notes": ["Whether the gap is direct is judged in the zone of the magnetic cell, which is twice as large as the crystal's primitive cell and folds its bands.", "The remaining notes are on the crystal's structure and ground state.", "r²SCAN+rVV10 can choose the wrong magnetic order, or give one to a crystal that really has none."], "caution": "The crystal's structure or ground state is in some doubt; see the notes after the results.", "values": {"band_gap_eV": 2.45, "gap_type": "indirect, but nearly direct", "least_direct_gap_eV": 2.47, "sizes_of_the_largest_moments_within_atomic_spheres_μB": {"Cu": 0.67}}, "structure": {"cell": {"a": 6.028, "b": 7.289, "c": 9.305, "beta": 100.42}, "sites": [["Cs", "2e", 0.2443, 0.25, 0.4081], ["K", "2e", 0.6719, 0.25, 0.9604], ["Cu", "2e", 0.1266, 0.25, 0.7905], ["Cl", "2e", 0.1935, 0.25, 0.0358], ["Cl", "2e", 0.799, 0.25, 0.6355], ["Cl", "4f", 0.2783, 0.518, 0.7467]], "relaxed_in": "r²SCAN+rVV10", "starting_structure": "a calculated one from the Alexandria database"}, "ground_state": {"method": "r²SCAN+rVV10", "program": "dft", "energy_above_hull_meV_per_atom": 33, "band_gap_eV": 0.68, "magnetic_order": "antiferromagnetic", "kind_of_order_is_decided_in_this_method": false}, "notes_on_the_results": {"notes": ["The remaining notes are on the crystal's structure and ground state.", "The magnetic order is undecided, since the lowest states are too close to rank with confidence.", "The gap depends on the order: in r²SCAN+rVV10 and on the same k-points, another state, with a net moment of 1.0 μB per formula unit, has a gap that is 0.22 eV narrower."]}, "run_times": {"this_property": ["HSE06 single point with band energies (28 atoms, 8 k-points, bands at 5 k-points, spin-polarised): 84 s on 32 vCPUs (Intel Xeon)."]}}